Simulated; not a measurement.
{"formula": "Zr3RhIr2", "space_group": "Immm", "property": "Mössbauer parameters", "of": {"nucleus": "193Ir"}, "method": {"name": "r²SCAN", "program": "dft", "known_error": "These runs use's own PAW data, which differ from the ground state's."}, "notes": ["Spin–orbit coupling is left out, which can move the gradients at and beside Ir. In our tests it moved some heavy elements' by next to nothing, and Bi's in Bi₂Se₃ by over half."], "structure": {"cell": {"a": 3.335, "b": 4.318, "c": 15.23}, "sites": [["Zr", "2a", 0, 0, 0], ["Zr", "4j", 0.5, 0, 0.3228], ["Rh", "2c", 0.5, 0.5, 0], ["Ir", "4j", 0.5, 0, 0.1433]], "relaxed_in": "r²SCAN", "starting_structure": "a guess, made by putting other elements into another crystal's structure, and relaxing or resizing it with learned potentials"}, "values": {"sites": {"Ir": {"isomer_shift_mm_per_s": 2.28, "quadrupole_splitting_mm_per_s": 3.41, "Vzz_1e21_V_per_m2": 22.1, "asymmetry": 0.04, "Vzz_axis": "along a"}}}, "ground_state": {"method": "r²SCAN", "program": "dft", "energy_above_hull_meV_per_atom": 0, "magnetic_order": "none"}, "notes_on_the_results": {"notes": ["The parameters are for atoms at rest. Velocities are for the γ ray of 73 keV. The splitting has the sign of eQVzz, for the ground level's tabulated quadrupole moment Q of +751 mb (Stone, IAEA, INDC(NDS)-0833, 2021).", "By Löwdin's projections in the DFT code, Ir's d orbitals hold 8.04 electrons, and dxy + dx²−y² − (dxz + dyz)/2 − dz² is −0.01, with z along the axis of Vzz. These counts move charge from anions to cations, so they compare only between sites with like neighbours, and to about 0.03 electron. A positive imbalance makes Vzz more positive, but uneven p orbitals, which aren't counted, often outweigh it.", "The isomer shift is against Ir metal, from the density at the nucleus by a straight line that is fitted to the measured shifts of 7 sites. So few sites make the known error itself unsure, and five of them are complex ions, which we calculated in salts of our own choice."]}, "run_times": {"this_property": ["r²SCAN single point with electric field gradients (6 atoms, 3,840 k-points): 88 s on 4 vCPUs (Intel Xeon).", "r²SCAN single point with electric field gradients on a coarser k-mesh as a check (6 atoms, 1,875 k-points): 96 s on 4 vCPUs (Intel Xeon).", "r²SCAN single point (6 atoms, 972 k-points): 28 s on 4 vCPUs (AMD EPYC).", "Together these used 14 vCPU-minutes."]}}